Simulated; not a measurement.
{"formula": "La2Mg3Ni2Ga", "space_group": "Cm", "property": "orbital make-up of the electronic states", "method": {"name": "r²SCAN, with Löwdin's projections of the states", "program": "our DFT code", "known_error": "In our tests on 61 crystals, our DFT code and VASP agreed within 0.05 eV on a centre and 1 point on a share nine times in ten, but another choice of orbitals often changes a share by 10 to 60% of itself, and typically moves a centre by 0.1 eV, or by 0.3 for an early metal's d and 0.7 for a metal's p."}, "notes": ["Our DFT code projects the states on free atoms' orbitals, made orthogonal by Löwdin's method, and our own script averages over energy, so counts and shares are approximate.", "A shell's centre is the mean energy of the middle 80% of its filled states, over all its element's atoms, and its marks are the means around their 10% and 90% points. Its count includes its share of the bonds, so a formally empty shell has one too.", "Energies are from the Fermi level, and states are counted down to −12 eV, or −17 for La 5d, Ga 4s and Ga 4p. A shell may have gaps between its marks, so its centre is a mean and needn't be a level. Weight in a distant band can pull a mark far out, and the centre too.", "Densities of states are of both spins, and are converged to about 5%, except beside narrow peaks and in dips. Those at the Fermi level are averaged over about 0.1 eV, so beside a steep edge they take in its tail.", "The rest of the states lies in shells that aren't named, such as most elements' outer s, or in no orbital, as between the atoms. Most metals' empty p shells aren't projected on, so their neighbours' counts and shares take in part of that weight.", "The d shell of La is wide enough to take in part of the neighbours' states, so its weight in the filled states and at the Fermi level can be too high.", "The f shell of La is empty in the free atom, so its count is mixed in from other states, and its weight in the filled states and at the Fermi level depends much on the projection."], "structure": {"cell": {"a": 9.897, "b": 4.365, "c": 7.825, "beta": 90.47}, "sites": [["La", "2a", 0, 0, 0], ["La", "2a", 0.1049, 0, 0.5189], ["Mg", "2a", 0.3892, 0, 0.7051], ["Mg", "2a", 0.3918, 0, 0.3094], ["Mg", "2a", 0.7088, 0, 0.1988], ["Ni", "2a", 0.257, 0, 0.9916], ["Ni", "2a", 0.829, 0, 0.5225], ["Ga", "2a", 0.7095, 0, 0.8129]], "relaxed_in": "r²SCAN", "starting_structure": "a calculated one from the Open Quantum Materials Database"}, "values": {"filled_shells": {"La 5d": {"electrons_per_atom": 2.7, "centre_eV": -1.97, "lower_mark_eV": -4.4, "upper_mark_eV": -0.3}, "La 4f": {"electrons_per_atom": 0.2, "centre_eV": -1.36, "lower_mark_eV": -2.7, "upper_mark_eV": -0.3}, "Ni 3d": {"electrons_per_atom": 9.0, "centre_eV": -1.82, "lower_mark_eV": -2.5, "upper_mark_eV": -1.1}, "Ga 4s": {"electrons_per_atom": 1.3, "centre_eV": -6.43, "lower_mark_eV": -7.4, "upper_mark_eV": -2.9}, "Ga 4p": {"electrons_per_atom": 2.7, "centre_eV": -2.25, "lower_mark_eV": -4.2, "upper_mark_eV": -0.4}}, "states_at_the_fermi_level_per_eV_per_atom": 0.41, "mean_states_per_eV_per_atom_in_ranges_from_the_fermi_level": {"−1.5 to 0 eV": 0.76, "−0.3 to 0 eV": 0.51, "0 to 0.3 eV": 0.39, "0 to 1.5 eV": 0.58}, "shares_at_the_fermi_level_percent": {"La 5d": 40, "Ni 3d": 18, "Ga 4p": 13, "La 4f": 4, "Ga 4s": 1, "the rest": 24}, "states_at_the_fermi_level_per_eV_per_atom_of_its_element": {"La 5d": 0.66, "La 4f": 0.07, "Ni 3d": 0.29, "Ga 4s": 0.022, "Ga 4p": 0.43}}, "ground_state": {"method": "r²SCAN", "program": "our DFT code", "energy_above_hull_meV_per_atom": 10, "magnetic_order": "none"}, "notes_on_the_results": {"notes": ["Within 1.5 eV of the Fermi level the density of states, per eV and atom and averaged over about 0.1 eV, is highest (1.82) at the lower end of that range. Within 1.5 eV of the Fermi level it is lowest (0.38) at +0.10 eV."]}, "run_times": {"this_property": ["Our DFT code, r²SCAN single point with density of states (8 atoms, 405 k-points, 2,601-point k-mesh for the density of states): 77 s on 16 vCPUs (AMD EPYC)."]}}